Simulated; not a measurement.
{"formula": "C10H16N6S", "space_group": "P-1", "property": "effective masses", "method": {"name": "r²SCAN+rVV10 without spin–orbit coupling or phonons, as the bare bands' conductivity masses, averaged over each edge's carriers at 300 K", "program": "The DFT code and BoltzTraP2 26.3.1"}, "notes": ["A carrier's mass is the harmonic mean over directions.", "The distance to the next band is the least at one k-point, among the states within 0.1 eV of the edge.", "A density-of-states mass gives the effective density of states at 300 K, and can lie under the conductivity mass where a band isn't parabolic.", "Values are capped at 50 mₑ. A heavier mass is only rough, and the interpolation's noise can make it far too light.", "Coordinates of k are in the reciprocal axes of the conventional cell.", "The remaining notes are on the crystal's structure and ground state.", "In a crystal of molecules, the gap in r²SCAN+rVV10 was typically 35 to 45% narrower than by G₀W₀ in our tests."], "caution": "Some of these results are doubtful; see the notes after them.", "values": {"electron_mass_mₑ": 13, "electron_masses_by_direction_mₑ": {"at 20° from [1−10]": 8.7, "at 22° from the normal to the bc plane": 10, "at 10° from c": "over 50"}, "electron_density_of_states_mass_mₑ": 11, "effective_density_of_conduction_states_at_300_K_per_cm3": 9.6e+20, "conduction_bottom_at": "near k = (0.11, −0.06, 0.2)", "distance_to_the_next_conduction_band_eV": 0.0, "hole_mass_mₑ": 20, "hole_masses_by_direction_mₑ": {"at 4° from b": 12, "at 8° from the normal to the ab plane": 28, "at 8° from a": 35}, "hole_density_of_states_mass_mₑ": 12, "effective_density_of_valence_states_at_300_K_per_cm3": 1e+21, "valence_top_at": "near k = (0.12, −0.42, 0.58)", "distance_to_the_next_valence_band_eV": 0.06}, "structure": {"cell": {"a": 7.43, "b": 8.169, "c": 10.068, "alpha": 103.6, "beta": 102.48, "gamma": 92.11}, "sites": [["C", "2i", 0.0033, 0.2805, 0.1403], ["C", "2i", 0.0974, 0.0964, 0.7453], ["C", "2i", 0.109, 0.969, 0.8302], ["C", "2i", 0.1475, 0.4292, 0.2017], ["C", "2i", 0.2339, 0.8684, 0.0327], ["C", "2i", 0.2372, 0.9909, 0.9579], ["C", "2i", 0.2409, 0.7664, 0.5228], ["C", "2i", 0.3644, 0.8827, 0.1707], ["C", "2i", 0.3672, 0.5212, 0.7792], ["C", "2i", 0.4498, 0.6175, 0.3871], ["H", "2i", -0.0103, 0.0528, 0.6492], ["H", "2i", 0.0658, 0.2176, 0.8054], ["H", "2i", 0.0913, 0.7589, 0.5098], ["H", "2i", 0.132, 0.4166, 0.3961], ["H", "2i", 0.133, 0.5204, 0.1372], ["H", "2i", 0.2281, 0.1201, 0.7168], ["H", "2i", 0.2443, 0.4594, 0.7007], ["H", "2i", 0.2937, 0.8888, 0.5138], ["H", "2i", 0.2888, 0.883, 0.2525], ["H", "2i", 0.3058, 0.752, 0.6271], ["H", "2i", 0.333, 0.1039, 1.0004], ["H", "2i", 0.3311, 0.2728, 0.2646], ["H", "2i", 0.3504, 0.6544, 0.8182], ["H", "2i", 0.3867, 0.4627, 0.8683], ["H", "2i", 0.4453, 0.7732, 0.1654], ["H", "2i", 0.4587, 0.9975, 0.2029], ["N", "2i", 0.0111, 0.1694, 0.219], ["N", "2i", 0.1112, 0.7302, 0.9829], ["N", "2i", 0.1262, 0.5096, 0.3425], ["N", "2i", 0.2793, 0.6303, 0.4136], ["N", "2i", 0.3275, 0.3607, 0.2061], ["N", "2i", 0.4721, 0.488, 0.2812], ["S", "2i", 0.3721, 0.237, 0.518]], "relaxed_in": "r²SCAN+rVV10", "starting_structure": "a measured one from the Crystallography Open Database"}, "ground_state": {"method": "r²SCAN+rVV10", "program": "dft", "energy_above_hull_meV_per_atom": 222, "magnetic_order": "none"}, "notes_on_the_results": {"notes": ["Electrons, whose edge lies at a point near k = (0.11, −0.06, 0.2): 8.69 mₑ at 20° from [1−10], 10.3 at 22° from the normal to the bc plane and 58 at 10° from c, with a harmonic mean of 13.1. Their density-of-states mass, with all bands and valleys, is 11.4 mₑ. At the edge's own wavevector, the next band lies 0.07 eV higher. Among the states within 0.1 eV of the edge, that vertical distance falls to zero.", "HSE06 puts the valence top at zone-boundary point k = (0, 0.5, −0.5), so the holes' masses may differ from these.", "The remaining notes are on the crystal's structure and ground state.", "Its volume ends 9% smaller than in the measured structure from which it began. The calculation leaves out thermal and zero-point expansion."], "on_the_method": {"known_error": "We have no test on crystals of molecules or on bands as narrow as its electrons' and holes', whose masses depend strongly on the functional, and whose real carriers often hop as small polarons."}}, "run_times": {"this_property": ["r²SCAN+rVV10 single point with band energies, 6 runs (66 atoms, 18 k-points): from 6 s (bands at 1 k-point) to 76 s (bands at 320 k-points) on 16 vCPUs, summing to 2.7 min.", "BoltzTraP2, band interpolation and Boltzmann transport (66 atoms, 8 bands, 334 irreducible k-points): 5 s on 4 vCPUs (AMD EPYC).", "Together these used 43 vCPU-minutes."]}}